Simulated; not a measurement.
{"formula": "K4UTa3O12", "space_group": "Im-3m", "property": "magnetic ground state among collinear orders", "method": {"name": "r²SCAN+U (U = 1 eV on uranium)", "program": "dft", "known_error": "On oxides and halides of Ce and uranium we have tested it on only two measured magnets, which are too few to give its error."}, "notes": ["The moments are spins alone, and a site's is that within a sphere whose radius is about 0.4 of its atom's shortest bond.", "The values with spin–orbit coupling rest on a further run, with no atom moved and the spins started along c. All the others leave it out. A small change in an actinide's spin doesn't show that the coupling matters little.", "The moments on uranium are the spins alone, without the orbital moment, which opposes the spin and is usually as large or larger. The real moments on uranium, and their order, may be quite different, or they may vanish.", "In our tests on UO₂, CeO₂ and CeF₃, the gap in r²SCAN+U was about 1 to 3 eV too narrow (against the measured gaps in Chen and Kaltsoyannis, J. Phys. Chem. C 126, 11426, 2022; Lukens et al., Chemical Science, 2023; and Itoh et al., Journal of Luminescence, 2009).", "With spin–orbit coupling a gap in r²SCAN+U is usually too narrow, so it needn't be nearer the real one than the gap without."], "caution": "Some of these results are doubtful; see the notes after them.", "values": {"magnetic_order": "antiferromagnetic", "kind_of_order_is_decided_in_this_method": true, "net_moment_μB_per_formula_unit": 0.0, "site_moments_μB": {"U": [0.88, -0.88]}, "with_spin_orbit": {"sizes_of_spin_moments_μB": {"U": 0.82}}, "without_it_on_the_same_k_points": {"sizes_of_spin_moments_μB": {"U": 0.88}}, "list_of_orders": [{"order": "the ground state's order (spins opposed in half of the U–U pairs at 7.05 Å)", "energy_meV_per_magnetic_atom": -0.1}, {"order": "parallel spins", "energy_meV_per_magnetic_atom": 0}, {"order": "spins opposed in all of the U–U pairs at 7.05 Å", "energy_meV_per_magnetic_atom": 1.0}, {"order": "no moments", "energy_meV_per_magnetic_atom": 876}]}, "structure": {"cell": {"a": 8.146}, "sites": [["K", "8c", 0.25, 0.25, 0.25], ["U", "2a", 0, 0, 0], ["Ta", "6b", 0, 0.5, 0.5], ["O", "12d", 0.25, 0, 0.5], ["O", "12e", 0.2605, 0, 0]], "relaxed_in": "r²SCAN+U (U = 1 eV on uranium)", "starting_structure": "a calculated one from the Alexandria database"}, "ground_state": {"method": "r²SCAN+U", "program": "dft", "energy_above_hull_meV_per_atom": 29}, "notes_on_the_results": {"notes": ["By their coarse meshes of k-points, the list's energies can be several meV off.", "Spins are opposed in half of the U–U pairs at 7.05 Å and in 2/3 at 8.15 Å. The spins form alternating (110) layers, 5.8 Å apart. With its spins parallel, the net moment is 1.00 μB per formula unit, which counts the spin outside the spheres too. The spins lie 7.1 Å or more apart and hardly couple, so they would be paramagnetic at all but the lowest temperatures.", "This is the lowest state found from four collinear starts. The list's distances and energies, per U, are from rougher runs with fewer k-points, on the structure relaxed from parallel spins. With the full k-points, and relaxed only where that promised a gain, this state lies 0.9 meV per U below parallel spins. Relaxing this order promised next to no gain, so its structure is the one to which the parallel start relaxed. In the list, the state at +876 is a metal.", "The electrons with a U may settle in several states, and this is the lowest that a search found in this cell.", "The ground state's band edges weren't searched for again with spin–orbit coupling, so its gap with that may be too wide."]}}